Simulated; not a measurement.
{"formula": "Rb2Mo3O10", "space_group": "C2/c", "property": "refractive index and optical absorption", "method": {"name": "r²SCAN by independent particles, moved to HSE06's gap, without excitons, local fields, phonons or spin–orbit coupling", "program": "dft", "known_error": "In our tests on 54 crystals with direct gaps over 1.2 eV, it missed the refractive index measured below the gap by 3% on average, while Abbe numbers were about a quarter too high, and absorption near the edge was often only half the measured."}, "notes": ["The onsets share the error of HSE06's gap. In our tests on 35 oxides of early transition metals to which it gave over 4 eV, HSE06's gap was always wider than the measured one, mostly an edge of absorption, by 1.0 eV on average.", "Coordinates of k are in the reciprocal axes of the conventional cell.", "The remaining notes are on the crystal's structure and ground state.", "In a wide-gap oxide of Ti, V, Nb, Ta, Mo or W, the gap in r²SCAN is typically 0 to 15% below the measured edge of absorption, by our tests."], "values": {"refractive_index_at_long_wavelengths": 1.9, "electronic_permittivity": 3.61, "refractive_index_at_589_nm": 1.95, "refractive_index_at_589_nm_by_polarisation": {"at 17° from a": 1.92, "along b": 1.94, "at 25° from c": 1.98}, "birefringence_at_long_wavelengths": 0.051, "birefringence_at_589_nm": 0.054, "abbe_number": 26, "onset_of_direct_absorption_at_1_per_μm_eV": 4.99, "onset_above_band_gap_eV": 0.08, "onset_of_direct_absorption_at_10_per_μm_eV": 5.14, "direct_absorption_at_589_nm_per_μm": 0, "efficiency_of_an_ideal_solar_cell_0.5_μm_thick_by_direct_absorption_percent": 0.0}, "structure": {"cell": {"a": 14.16, "b": 8.179, "c": 9.232, "beta": 97.91}, "sites": [["Rb", "8f", 0.1815, 0.0851, 0.1592], ["Mo", "4e", 0, 0.7874, 0.25], ["Mo", "8f", 0.1079, 0.4283, 0.5227], ["O", "8f", 0.0248, 0.4205, 0.9068], ["O", "8f", 0.0517, 0.0823, 0.883], ["O", "8f", 0.1193, 0.2754, 0.6814], ["O", "8f", 0.142, 0.3103, 0.3859], ["O", "8f", 0.2002, 0.4395, 0.0817]], "relaxed_in": "r²SCAN", "starting_structure": "a calculated one from the Materials Project"}, "ground_state": {"method": "r²SCAN", "program": "dft", "energy_above_hull_meV_per_atom": 0, "magnetic_order": "none"}, "notes_on_the_results": {"notes": ["Every transition is moved up by 1.11 eV, which makes the least direct gap 4.96 eV, as in HSE06. The band gap in HSE06 is 4.91 eV, and without phonons nothing is absorbed between the two.", "The transition across r²SCAN's least direct gap, at the zone-boundary point k = (1, 0, 0), is forbidden or nearly so: its Kane energy 2|p|²/m is under 0.01 eV. The first transition at that point whose mean Kane energy is 1 eV or more lies 0.49 eV higher.", "Some polarisation reaches 1 per μm at 4.96 eV, and at 5.10 eV all of them do, a spread of 0.14 eV. The first polarisation lies at 18° from a and the last along c, 65° apart.", "Up to 12 eV, the mean ε₂, smoothed, has 5 peaks, of which the lowest in energy and the most prominent are 4.7 at 5.8 eV, 4.8 at 7.4 eV, 4.2 at 10.0 eV and 3.3 at 11.1 eV."]}, "run_times": {"this_property": ["HSE06 single point with band energies (30 atoms, 16 k-points, bands at 4 k-points): 37 s on 16 vCPUs (AMD EPYC).", "r²SCAN single point with independent-particle optics, 2 runs (30 atoms, 36 k-points): 20 s (1 k-point for the optics, 87 empty bands) and 6.1 min (135 empty bands) on 16 vCPUs (AMD EPYC).", "Together these used 1.9 vCPU-hours."]}}